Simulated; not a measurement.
{"formula": "La2RhGe2", "space_group": "C2/m", "property": "plasma frequency and Fermi velocity", "method": {"name": "r²SCAN", "program": "The DFT code and BoltzTraP2 26.3.1", "known_error": "In our tests on 28 metals, its plasma frequencies missed the measured ones by 13% in the median and were mostly too high, most of all in the magnets Fe and FeSn, at 1.7 and 2.6 times the measured."}, "notes": ["BoltzTraP2 interpolated the bands from 1713 irreducible k-points. The sums over the Fermi surface are at 300 K, without spin–orbit coupling. The plasma frequency is Drude's, unscreened. All electrons are taken to have one mean free path λ, which isn't calculated. Correlations that make electrons heavier are left out."], "caution": "The crystal's structure or ground state is in some doubt; see the notes after the results.", "values": {"plasma_frequency_eV": 2.58, "rms_fermi_velocity_1e5_m_per_s": 3.1, "resistivity_times_mean_free_path_1e-16_ohm_m2": 25.3, "lowest_plasma_frequency_eV": 1.79, "highest_plasma_frequency_eV": 3.06, "resistivity_times_mean_free_path_along_best_axis_1e-16_ohm_m2": 20.3, "resistivity_times_mean_free_path_along_worst_axis_1e-16_ohm_m2": 45.8}, "structure": {"cell": {"a": 11.28, "b": 4.295, "c": 11.374, "beta": 118.09}, "sites": [["La", "4i", 0.0963, 0, 0.3899], ["La", "4i", 0.2918, 0, 0.8569], ["Rh", "4i", 0.446, 0, 0.1965], ["Ge", "4i", 0.0453, 0, 0.9182], ["Ge", "4i", 0.3863, 0, 0.3876]], "relaxed_in": "r²SCAN", "starting_structure": "a calculated one from the Alexandria database"}, "ground_state": {"method": "r²SCAN", "program": "dft", "energy_above_hull_meV_per_atom": 16, "magnetic_order": "none"}, "notes_on_the_results": {"notes": ["The plasma frequency is 3.06 eV along b, 2.73 at 8° from c and 1.79 at 8° from the normal to the bc plane, with a root mean square of 2.58. On their own k-mesh, these sums have 0.65 states per eV and atom at the Fermi level.", "The resistivity times λ is 20.3 × 10⁻¹⁶ Ω m² along b, 21.0 at 7° from c and 45.8 at 7° from the normal to the bc plane, with a harmonic mean of 25.3.", "The remaining notes are on the crystal's structure and ground state.", "Learned potentials relaxed some other structures of this formula and put them higher, and DFT didn't calculate them, so one may still be lower."]}, "run_times": {"this_property": ["r²SCAN single point with band energies, 7 runs (10 atoms, 240 k-points): from 19 s (bands at 320 k-points) to 80 s (bands at 1,713 k-points) on 16 vCPUs (AMD EPYC), summing to 4.1 min.", "BoltzTraP2, band interpolation and Boltzmann transport, 4 runs (10 atoms, 6 bands): from 3 s (112 irreducible k-points) to 17 s (1,713 irreducible k-points) on 4 vCPUs (AMD EPYC), summing to 29 s.", "Together these used 67 vCPU-minutes."]}}